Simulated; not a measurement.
{"formula": "Ti2VGa", "space_group": "P4_2/mmc", "property": "Bader charges", "method": {"name": "r²SCAN, with Bader's analysis of the density", "program": "our DFT code", "known_error": "In our tests on over 100 crystals, our DFT code's and VASP's mean charges of an element differed by 0.01 e in the median, and by about 0.3 e at most, in perchlorates, where our DFT code's match a calculation with all the electrons."}, "notes": ["A Bader charge is not an oxidation state: in a salt it's usually smaller, and in an alloy it also counts how the atoms share the space.", "Our own script averages the atoms' charges, and gives any maximum of the density on a bond between two like atoms of a non-metal or metalloid to those atoms.", "Electrons between the atoms, as in an electride, count as an atom's unless the density has a maximum there.", "The remaining notes are on the crystal's structure and ground state.", "r²SCAN can give a metal moments that are too large, or that the real one lacks, and can choose the wrong order."], "structure": {"cell": {"a": 4.977, "c": 5.018}, "sites": [["Ti", "4j", 0.2524, 0, 0], ["V", "2f", 0.5, 0.5, 0.25], ["Ga", "2c", 0, 0.5, 0]], "relaxed_in": "r²SCAN", "starting_structure": "a calculated one from the Open Quantum Materials Database"}, "values": {"mean_charges_e": {"Ti": 0.71, "V": 0.17, "Ga": -1.59}, "mean_basin_volumes_Å3": {"Ti": 12.9, "V": 14.9, "Ga": 21.5}}, "ground_state": {"method": "r²SCAN", "program": "our DFT code", "energy_above_hull_meV_per_atom": 35, "magnetic_order": "antiferromagnetic"}, "run_times": {"this_property": ["Our DFT code, r²SCAN single point with Bader charges (16 atoms, 350 k-points, spin-polarised): 37 s on 16 vCPUs (Intel Xeon)."]}}